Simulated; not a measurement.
{"defect": "Ti in place of Zr", "place": "2.0 Å from the electrode's outer plane at interface 1", "stack": "monoclinic ZrO₂(010) between TiN(001) electrodes", "series": ["Ti in place of the oxide's cation, in a stack of monoclinic ZrO₂(010) between TiN(001) electrodes, by its depth", "Impurities in place of the oxide's cation at interface 1, in a stack of monoclinic ZrO₂(010) between TiN(001) electrodes, by the element", "Ti in place of the oxide's cation at the interface, for monoclinic ZrO₂ between electrodes, by the electrode"], "model": "The clean cell has 288 atoms and an area of 108 Å², with sides of 10.7 and 10.8 Å. It repeats the electrode and the oxide with no vacuum, so it's a shorted capacitor with two interfaces, whose outer planes of metal are 21.6 Å apart. The electrode is 5 atomic planes of rock-salt TiN(001). It's strained by +3.3% and −2.3% in the plane, to fit the oxide, which has r²SCAN's lattice. The oxide has its exact formula, with no further oxygen for the electrode. From interface 1 to 2, its planes of 8 cations have 12, 12, 16, 16, 16, 16, 13 and 11 O atoms before, between and after them. The electrode has drawn O outwards, so that the oxide's outer layers are rebuilt and have O vacancies of their own. The learned potential PET-MAD annealed its faces from 2200 K, with springs that kept the electrode whole and the layers from mixing. r²SCAN took the lowest of 3 such stacks, tried 14 local disturbances on it (none of the last round lowered it by over 0.06 eV), and relaxed its atoms and period. It is one model, and a real interface has many structures. This stack's scavenging energies on an inner site of N are for the electrode's middle plane. ", "method": "Plane-wave PAW DFT, with waves that fade out about a cutoff of 510 eV and end at 561, a shifted 2×2×1 k-mesh and 0.2 eV of Gaussian smearing, extrapolated to none. The meta-GGA r²SCAN relaxed all the atoms. The screened hybrid HSE06, the meta-GGA LAK and the GGA PBEsol are single points on its structures. Each functional's last run had a search for lower electronic states, and a free spin unless a note says otherwise. A hybrid gives the oxide the widest gap of these, and is the least suited to the metal. The learned potential PET-MAD relaxed 11 starts at this site. r²SCAN relaxed 4 of the resulting forms. Before r²SCAN's lowest form was chosen, another learned potential relaxed 64 distortions of the best so far, and r²SCAN relaxed 1 of the new forms that it gave. The lattice is the clean stack's. Every formation energy includes r²SCAN's step to a 4×4×1 mesh, which is −0.02 eV. The oxide's band edges are its bulk's in the same functional, lined up by the potential at its inner atoms. The cell is neutral, so any charge on the defect comes from the electrodes, whose Fermi level sets it. Every value is for this cell's 9.2 × 10¹³ defects per cm², with no correction to a lone defect. Inside the oxide that density favours smaller charges, lowers a positive defect's levels and raises a negative one's. No value has vibrations or temperature.", "known_errors": "Against 10 measured barriers for electrons, in stacks with stoichiometric interfaces, HSE06 was 1.34 eV off on average (42% of their size), mostly too low. That failed our check, as it did no better between like cases than predicting no change. Against 8 measured barriers for electrons, in stacks with oxidised interfaces, HSE06 was 0.80 eV off on average (25% of their size), mostly too low. That failed our check, as it did no better between like cases than predicting no change. A defect's shift of the barrier had the measured sign in 9 of 9 cases in HSE06, as a median over sites, though 7 of those medians were under 0.1 eV. No formation energy or size of a shift was checked. Where this model's barriers differ from a real gate's, a defect inside the oxide can take another charge there, and its energy differs by about its charge times that. In r²SCAN, doubling the cell's area (at one k-point) lowered the formation energies of charged defects inside the oxide by 0.07 to 0.21 eV in HfO₂ (four cases, averaging 3.5% of their mean size) and by 0.4 to 0.5 eV in SiO₂ (three, 23%). It moved two in amorphous Al₂O₃ by −0.1 and +0.7 eV, the second of which had rebuilt the small cell's glass, and two at an interface by up to 0.06 eV. A harder search, from other random starts, agreed within 0.02 eV in 22 of 23 sampled cases, and lowered one O vacancy in a glass by 1.4 eV (23%). Both used only PET-MAD. Further starts from another learned potential lowered 5 of 50 cases by over 0.1 eV, by a median of 0.4 eV (19%) and up to 4.8, and the method says whether this case had those. No search annealed, so a lower form can still be missed, above all in a glass.", "notes": ["In PBEsol the oxide's inner atoms hold a little charge at the Fermi level, in the tails of the electrode's states or in states of their own."], "conventions": "A formation energy exchanges atoms with hcp Ti and hcp Zr. A solid element has its r²SCAN structure and no spin, and a hybrid's energy for a metal is a doubtful zero. Edges and peaks count from the Fermi level, and the near atoms' places from the defect, with z rising through the oxide from interface 1 to 2. The barrier runs from the Fermi level to the oxide's conduction edge. The bands' shift fades towards a far electrode because the two are shorted. The barrier's shift follows that of the bands back to the nearer interface, and a positive one raises the electrode's effective work function. A peak is one in the density of Kohn–Sham states on the oxide's atoms near the defect, between −5 and +2.8 eV, and isn't a charge transition level. An orbital of both spins that lay wholly on those atoms would count as two states.", "the_site_in_the_clean_stack_in_r²SCAN": [{"atom": "Zr132", "bonds_angstrom": ["O 2.06", "O 2.07", "O 2.10", "O 2.21", "O 2.24", "O 2.27", "N 2.49"], "bader_charge": 2.68}], "formation_energy_eV": {"HSE06": 1.32, "LAK": 1.39, "r²SCAN": 1.37, "PBEsol": 1.29}, "electron_barrier_of_the_clean_interface_eV": {"HSE06": 0.57, "LAK": 0.39, "r²SCAN": 0.38, "PBEsol": 0.32}, "shift_of_that_barrier_eV": {"HSE06": 0.33, "LAK": 0.29, "r²SCAN": 0.29, "PBEsol": 0.25}, "agreement_of_the_functionals": {"formation_energy": "the same sign in all, with a spread of 0.10 eV, or 7% of its mean size", "shift_of_the_barrier": "the same sign in all, with a spread of 0.08 eV, or 28% of its mean size"}, "relaxed_structure": {"r²SCAN": {"bonds_angstrom": {"Ti289": {"O128": 1.94, "O121": 1.95, "N97": 1.96, "O122": 2.04, "O138": 2.11}}, "largest_move_of_a_host_atom_angstrom": {"within 5 Å": 0.29, "beyond": 0.12}, "near_atoms_angstrom": {"Ti289": [0.0, 0.0, 0.0], "O128": [-0.3, -1.92, 0.02], "O121": [1.92, -0.3, 0.11], "N97": [-0.02, 0.11, -1.96], "O122": [-1.96, 0.58, 0.05], "O138": [0.24, 2.1, -0.05], "O148": [0.12, 1.48, 2.38], "Ti103": [2.01, -0.32, -2.01], "Ti104": [-0.33, -2.0, -2.03], "Ti115": [-2.06, 0.54, -2.01], "O152": [-1.29, -1.06, 2.48], "Ti114": [0.32, 2.28, -1.98], "Zr134": [-1.02, 2.96, 1.18], "N98": [-2.4, -1.58, -2.06], "N109": [2.36, 1.8, -2.03], "N100": [1.74, -2.47, -2.03], "N116": [-1.78, 2.66, -2.0]}}}, "other_minima_without_the_electronic_search": {"r²SCAN": [{"eV_higher": 0.97, "bonded_to": "five O"}, {"eV_higher": 1.02, "bonded_to": "five O and one N", "spin_in_the_oxide_muB": 0.2}]}, "electrons": {"HSE06": {"oxide_edges_nearest_the_defect_in_the_clean_stack_eV": {"valence": -4.64, "conduction": 0.57}, "those_edges_as_the_layer_of_defects_shifts_them_eV": {"valence": -4.43, "conduction": 0.78}, "peaks_that_it_adds_in_that_gap": "none found", "bader_electrons_gained_by_the_electrode": -0.26, "bader_charges": {"Ti289": 2.16, "O128": -1.29, "O121": -1.3, "N97": -1.86, "O122": -1.34, "O138": -1.29}, "their_changes_from_the_clean_stack": {"O128": 0.04, "O121": 0.03, "N97": -0.03, "O122": 0.01, "O138": 0.01}, "spin_on_the_near_atoms_muB": 0.0, "shift_of_the_oxide's_bands_eV_by_distance_from_that_interface": {"5 Å": 0.22, "8 Å": 0.21, "11 Å": 0.16, "14 Å": 0.11, "17 Å": 0.07}}, "LAK": {"oxide_edges_nearest_the_defect_in_the_clean_stack_eV": {"valence": -3.9, "conduction": 0.39}, "those_edges_as_the_layer_of_defects_shifts_them_eV": {"valence": -3.71, "conduction": 0.57}, "peaks_that_it_adds_in_that_gap": [{"eV": -0.64, "state": "filled", "states_on_the_near_atoms": 0.5, "mostly_on": ["Ti289"]}], "bader_electrons_gained_by_the_electrode": -0.27, "bader_charges": {"Ti289": 2.15, "O128": -1.28, "O121": -1.3, "N97": -1.88, "O122": -1.33, "O138": -1.27}, "their_changes_from_the_clean_stack": {"O128": 0.04, "O121": 0.03, "N97": -0.04, "O122": 0.01, "O138": 0.01}, "spin_on_the_near_atoms_muB": 0.0, "shift_of_the_oxide's_bands_eV_by_distance_from_that_interface": {"5 Å": 0.19, "8 Å": 0.18, "11 Å": 0.14, "14 Å": 0.1, "17 Å": 0.06}}, "r²SCAN": {"oxide_edges_nearest_the_defect_in_the_clean_stack_eV": {"valence": -3.78, "conduction": 0.38}, "those_edges_as_the_layer_of_defects_shifts_them_eV": {"valence": -3.59, "conduction": 0.57}, "peaks_that_it_adds_in_that_gap": [{"eV": -0.64, "state": "filled", "states_on_the_near_atoms": 0.4, "mostly_on": ["Ti289"]}], "bader_electrons_gained_by_the_electrode": -0.26, "bader_charges": {"Ti289": 2.1, "O128": -1.26, "O121": -1.27, "N97": -1.81, "O122": -1.31, "O138": -1.25}, "their_changes_from_the_clean_stack": {"O128": 0.04, "O121": 0.03, "N97": -0.03, "O122": 0.01, "O138": 0.01}, "spin_on_the_near_atoms_muB": 0.0, "shift_of_the_oxide's_bands_eV_by_distance_from_that_interface": {"5 Å": 0.19, "8 Å": 0.19, "11 Å": 0.14, "14 Å": 0.1, "17 Å": 0.06}}, "PBEsol": {"oxide_edges_nearest_the_defect_in_the_clean_stack_eV": {"valence": -3.27, "conduction": 0.32}, "those_edges_as_the_layer_of_defects_shifts_them_eV": {"valence": -3.11, "conduction": 0.48}, "peaks_that_it_adds_in_that_gap": "none found", "bader_electrons_gained_by_the_electrode": -0.24, "bader_charges": {"Ti289": 2.01, "O128": -1.2, "O121": -1.21, "N97": -1.71, "O122": -1.25, "O138": -1.2}, "their_changes_from_the_clean_stack": {"O128": 0.04, "O121": 0.04, "N97": -0.03, "O122": 0.02, "O138": 0.01}, "spin_on_the_near_atoms_muB": 0.0, "shift_of_the_oxide's_bands_eV_by_distance_from_that_interface": {"5 Å": 0.16, "8 Å": 0.16, "11 Å": 0.12, "14 Å": 0.08, "17 Å": 0.04}}}, "run_times": ["search of the defect's forms with the learned potential PET-MAD (288 atoms): 204 s on 16 vCPUs (AMD EPYC).", "relaxation with r²SCAN (288 atoms): 156 s on 16 vCPUs (AMD EPYC).", "single point with r²SCAN, 5 runs (288 atoms): 542 to 1,668 s each on 32 vCPUs (AMD EPYC, AMD EPYC 9755).", "relaxation with r²SCAN, 6 runs (288 atoms): 339 to 2,742 s each on 32 vCPUs (AMD EPYC, AMD EPYC 9755).", "relaxations with a learned potential, and not DFT (288 atoms): 12 s on one shared H100.", "single point with HSE06 (288 atoms): 288 s on one H200.", "run in the DFT code that needed a larger machine (288 atoms): 5,066 s on 60 vCPUs (AMD EPYC).", "single point with HSE06 (288 atoms): 303 s on one H100.", "single point with LAK, 2 runs (288 atoms): 827 to 2,382 s each on 32 vCPUs (AMD EPYC, AMD EPYC 9755).", "single point with PBEsol, 2 runs (288 atoms): 513 to 1,287 s each on 32 vCPUs (AMD EPYC, AMD EPYC 9755)."]}